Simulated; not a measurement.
{"property": "formation energy and charge levels of a defect in a 2D semiconductor or insulator", "host": "monolayer PtS₂ (1T)", "formula": "PtS2", "defect": "Pt on a site of S beside a vacancy on a site of S in the same plane of atoms", "symbol": "Pt_S–v_S", "series": ["Atoms on a site of S, beside a vacancy on a site of S in the same plane of atoms, in monolayer PtS₂, with what is put in changing", "Monolayers with Pt on the site of an anion beside a vacancy on the site of an anion in the same plane of atoms, with the host changing"], "method": "Plane-wave PAW DFT in our DFT code, on a free-standing monolayer that repeats only in its plane, with no symmetry and no vibrations. r²SCAN+rVV10 made 67 rough relaxations in a cell of 36 sites at one k-point, from different sites, remade bonds, random moves and net spins, and from the lowest neutral shapes among 120 relaxations in a learned potential. The search had no starts from the learned potential PET-MAD. In 3,051 other cases its starts gave a neutral form over 0.1 eV (4% of a typical gap) below the other first starts' in 1.0%, and such a form of another defect in 2.4%. That test covered only neutral states. r²SCAN+rVV10 relaxed the lowest few at each charge in the main cell of 75 sites at Γ, and HSE06, which has no dispersion here, relaxed the lowest few of those, and each charge's shape at the next. r²SCAN+rVV10 also tried HSE06's lowest. rev-vdW-DF2 relaxed only r²SCAN+rVV10's lowest, or failing that HSE06's. Each of these three functionals has its own lattice, which is held. Forces were brought under 0.025 eV/Å. The charges from −2 to +2 were tried. The screened hybrid is a single point on HSE06's structure. It is r²SCAN with a share of exact exchange that follows the sheet's calculated screening, from 7% at short range to 100% at long range. Spin–orbit coupling is only in the values that name it, which are single points with any moment along the normal. Each listed charge's lowest state in the main cell was tested by our DFT code's search for lower electronic states. A charged cell is corrected to a lone defect by our own form of the dielectric-slab correction (after Komsa and others, Phys. Rev. X 4, 031044), with r²SCAN+rVV10's static polarisabilities and the far atoms' potentials.", "lab_check_and_known_error": "This kind missed its lab check for levels, sites and ionisation energies, and passed it for the type of doping. The levels were measured by tunnelling in Mo and W dichalcogenides on substrates, while these sheets are free, and are themselves uncertain by 0.1 to 0.35 eV. With spin–orbit shifts added, HSE06's one-electron levels missed 21 measured depths by 0.30 eV on average (14% of the gap, against a mark of 10%), mostly by being shallower, and ordered 87% of clearly different pairs rightly. Its charge transition levels missed 12 by 0.29 eV (15%), the screened hybrid's by 0.27 (14%), and both ordered only 55% rightly. HSE06 had the measured type of doping in 24 of 26 cases, and the site, shape or spin in 10 of 14, some of them measured on thicker crystals, and two hosts' ionisation energies missed by 3% on average. Before doubtful measurements were set aside those were 25 of 29, 10 of 15 and, for three hosts, 6%. No formation energy was checked against a measurement. In r²SCAN+rVV10, and mostly in Mo and W dichalcogenides, a cell about twice as large moved formation energies and levels by 0.02 eV on average (under 1% of the mean energy or gap), though a shallow carrier's can move by 0.2. In that functional VASP repeated 49 formation energies to 0.02 eV on average (0.7% of their mean size), and 99 levels to under 0.01 eV (0.3% of the gap). In 59 cases from across this kind, a search with three times the starts found an HSE06 state that was over 0.1 eV lower (4% of a typical gap) at 10 of 195 charges, by up to 0.85 eV, though at none in a Mo or W dichalcogenide.", "definitions": "A defect counts as named while its guests stay near their sites and no other atom leaves its own by most of a bond. Other defects of the same atoms, such as swaps, weren't searched in full. Charge transition levels are thermodynamic, between the lowest shapes and spins found at each charge, and include the weakly screened energy of charging a sheet in vacuum. Of the band gaps, only the screened hybrid's and G₀W₀'s have that energy too, so a level just beyond another method's edge (a negative depth) can be inside a free sheet's gap. The screened hybrid's depths can be a few tenths of an eV too large, as its gap is mostly wider than G₀W₀'s and lacks spin–orbit coupling. A substrate or a dielectric would narrow the gap, and make donors and acceptors shallower. A carrier spreads over the cell if its mean weight on the outer half of the atoms is over 60% of that on all. A charge that is only such a carrier isn't counted, and a method that doesn't hold a charge has no value for its levels. A defect that is positive at mid-gap acts as a donor, and one that is negative as an acceptor, while a neutral one may still be a deep trap. There two charges are given where a level lies within 0.1 eV, and a neutral defect's spread carrier counts as given up. The screening length is 2π times the in-plane polarisability. One-electron levels are Kohn–Sham eigenvalues above that method's valence band, aligned by the far atoms with no charge correction. They're among the ten bands on either side of the last filled one, less those that spread over the cell. Without spin or spin–orbit coupling each holds two electrons. HSE06's solid reservoirs have r²SCAN+rVV10's cells, which are scaled to its own minimum unless they hold layers, chains or molecules. In a limit that is rich in one of the host's elements, the monolayer sets the other's, and no further compound is considered. A method in which the monolayer is unstable against its elements has no such limits. Heights count from the bent sheet, and nearest atoms are in Å from the defect's middle, with z along the normal. Moments are Hirshfeld's. A small v is a vacancy.", "notes": ["HSE06 suits metals poorly, so its formation energies that rest on metallic Pt are less sure, though the levels don't rest on that. In HSE06, r²SCAN+rVV10 and rev-vdW-DF2 that metal has a cohesion of about 4.9, 6.1 and 5.9 eV an atom.", "In HSE06 the level to the charge +2 lies well inside the valence band, and isn't listed.", "In HSE06 the level to the charge -2 lies well inside the conduction band, and isn't listed."], "host_values": {"lattice_constants_Å": {"HSE06": [3.525], "r²SCAN+rVV10": [3.524], "rev-vdW-DF2": [3.551]}, "bonds_in_HSE06_Å": {"Pt–S": [2.38]}, "band_gap_eV": {"HSE06": 2.69, "screened hybrid": 3.16, "r²SCAN+rVV10": 2.06, "rev-vdW-DF2": 1.76, "r²SCAN+rVV10 with spin–orbit coupling": 2.02, "G₀W₀ from r²SCAN, on HSE06's structure": 3.03}, "valence_band_from_the_vacuum_eV": {"HSE06": -7.02, "screened hybrid": -7.26, "r²SCAN+rVV10": -6.68, "rev-vdW-DF2": -6.56, "r²SCAN+rVV10 with spin–orbit coupling": -6.6}, "static_screening_length_in_r²SCAN+rVV10_Å": 37.1, "carriers_trapped_by_the_perfect_sheet": {"about": "In the same cells and methods, the sheet with no defect was searched for a pair of holes or of electrons that traps itself, from joined atoms and broken bonds, and in HSE06 for a single carrier, from a few distortions. A positive depth means that they are lower trapped than in the band, and a negative one that the state is metastable. No barrier to trapping was calculated, and none of this was checked against a measurement.", "states": [{"carriers": "an electron", "structure_in_HSE06": "No bond is made or broken. The largest moment is 0.37 μB, on Pt.", "transition": "(0/-1)", "below_the_conduction_band_eV": {"HSE06": -0.29, "screened hybrid": 0.0}}, {"carriers": "a hole", "structure_in_HSE06": "No bond is made or broken. The largest moment is 0.27 μB, on S.", "transition": "(+1/0)", "above_the_valence_band_eV": {"HSE06": -0.38}}]}, "formation_energy_eV_per_formula_unit": {"HSE06": -1.43, "r²SCAN+rVV10": -1.1, "rev-vdW-DF2": -0.99}}, "formation_energy_when_neutral_eV": {"caution": "Some of these results are doubtful; see the notes after them.", "from fcc Pt and α-S": {"HSE06": 3.88, "r²SCAN+rVV10": 4.24, "rev-vdW-DF2": 3.92}, "Pt-rich": {"HSE06": 2.45, "r²SCAN+rVV10": 3.14, "rev-vdW-DF2": 2.92}, "S-rich": {"HSE06": 5.32, "r²SCAN+rVV10": 5.34, "rev-vdW-DF2": 4.91}, "notes_on_the_results": {"caution": ["The defect overlaps its images, so this value depends on the cell's size. In r²SCAN+rVV10 it moves by +0.14 eV from Γ to the zone's boundary."]}}, "energy_to_part_it_into_its_two_neutral_defects_eV": {"HSE06": -0.09, "r²SCAN+rVV10": -0.09, "rev-vdW-DF2": -0.08}, "charge_with_the_Fermi_level_at_mid_gap": {"HSE06": "0", "screened hybrid": "0", "r²SCAN+rVV10": "0", "rev-vdW-DF2": "0"}, "charges_stable_within_the_gap": {"HSE06": [1, 0, -1], "screened hybrid": [1, 0, -1]}, "charge_transition_levels": [{"transition": "(+1/0)", "from_the_vacuum_eV": {"HSE06": -6.47, "screened hybrid": -6.51, "r²SCAN+rVV10": -6.5, "rev-vdW-DF2": -6.51, "r²SCAN+rVV10 with spin–orbit coupling": -6.49}, "above_the_valence_band_eV": {"HSE06": 0.55, "screened hybrid": 0.75, "r²SCAN+rVV10": 0.18, "rev-vdW-DF2": 0.05, "r²SCAN+rVV10 with spin–orbit coupling": 0.11}, "below_the_conduction_band_eV": {"HSE06": 2.14, "screened hybrid": 2.41, "r²SCAN+rVV10": 1.89, "rev-vdW-DF2": 1.71, "r²SCAN+rVV10 with spin–orbit coupling": 1.9}}, {"transition": "(0/-1)", "from_the_vacuum_eV": {"HSE06": -4.88, "screened hybrid": -4.89, "r²SCAN+rVV10": -4.79, "rev-vdW-DF2": -4.79, "r²SCAN+rVV10 with spin–orbit coupling": -4.78}, "above_the_valence_band_eV": {"HSE06": 2.13, "screened hybrid": 2.38, "r²SCAN+rVV10": 1.89, "rev-vdW-DF2": 1.77, "r²SCAN+rVV10 with spin–orbit coupling": 1.82}, "below_the_conduction_band_eV": {"HSE06": 0.56, "screened hybrid": 0.78, "r²SCAN+rVV10": 0.18, "rev-vdW-DF2": -0.01, "r²SCAN+rVV10 with spin–orbit coupling": 0.2}}], "agreement_of_the_methods": "HSE06, r²SCAN+rVV10 and rev-vdW-DF2 agree on the sign of the formation energy from the elements, and span 0.36 eV, or 8% of the largest. HSE06, screened hybrid, r²SCAN+rVV10 and rev-vdW-DF2 agree on its charge at mid-gap. From the vacuum, the 4 functionals' (+1/0) levels span 0.04 eV, or 1% of HSE06's gap. From the vacuum, the 4 functionals' (0/-1) levels span 0.10 eV, or 4% of HSE06's gap.", "states": [{"charge": 1, "method": "HSE06", "net_spin_μB": 1, "structure": "One Pt lies 0.25 Å outwards and 0.07 Å sideways from a site of S, with 3 Pt at 2.54 Å. A site of S is empty, and around it Pt–Pt is 3.45 Å, against 3.53 Å in the perfect sheet. The two sites are 3.52 Å apart, in one plane of atoms.", "largest_moments_μB": ["S 0.13", "S 0.12", "Pt 0.11", "S 0.10", "Pt 0.10", "Pt 0.08"], "Bader_charges_e": ["Pt -0.02"], "one_electron_levels_in_the_gap_eV": {"HSE06": ["0.06: up, filled, 78% on S, 22% on Pt", "0.49: up, filled, 63% on S, 37% on Pt", "1.88: up, empty, 51% on S, 49% on Pt", "2.00: up, empty, 53% on Pt, 47% on S", "2.63: up, empty, 55% on Pt, 45% on S", "0.08: down, filled, 78% on S, 22% on Pt", "1.10: down, empty, 59% on S, 41% on Pt", "2.26: down, empty, 51% on S, 49% on Pt", "2.31: down, empty, 52% on Pt, 48% on S", "2.67: down, empty, 52% on Pt, 48% on S"], "r²SCAN+rVV10 with spin–orbit coupling": ["0.14 (×2): filled", "0.26: filled", "0.50: empty", "1.24: empty", "1.45 (×2): empty", "1.64: empty", "1.91 (×2): empty"]}, "charge_correction_eV": 0.82, "nearest_atoms": ["Pt 0.86 -1.50 1.46", "Pt 0.91 -3.59 0.00", "Pt 0.87 2.50 -0.07", "Pt -0.88 -0.48 -0.10", "Pt -2.59 2.51 -0.08", "Pt 2.66 -0.53 -0.04", "S -0.82 -2.53 -1.17", "S 2.65 -2.56 -1.22", "S 0.90 0.48 -1.26", "S -0.86 3.53 -1.27", "S -2.63 0.51 -1.29", "S -2.58 -1.49 1.20", "S 2.59 1.49 1.21", "S 0.87 4.51 1.20", "S -4.33 1.51 1.19", "S -2.59 4.51 1.19", "S 4.40 -1.54 1.22", "S -0.85 -4.59 1.25", "S 2.66 -4.59 1.23"]}, {"charge": 0, "method": "HSE06", "net_spin_μB": 0, "structure": "One Pt lies 0.24 Å outwards and 0.09 Å sideways from a site of S, with 3 Pt at 2.54 (×2) and 2.55 Å. A site of S is empty, and around it Pt–Pt is 3.38 (×2) and 3.39 Å, against 3.53 Å in the perfect sheet. The two sites are 3.52 Å apart, in one plane of atoms.", "Bader_charges_e": ["Pt -0.05"], "one_electron_levels_in_the_gap_eV": {"HSE06": ["0.09: filled, 76% on S, 24% on Pt", "0.76: filled, 60% on S, 40% on Pt", "2.23: empty, 51% on S, 49% on Pt", "2.32: empty, 53% on Pt, 47% on S", "2.68: empty, 52% on Pt, 48% on S"], "r²SCAN+rVV10 with spin–orbit coupling": ["0.05 (×2): filled", "0.23 (×2): filled", "0.50 (×2): filled", "1.53 (×2): empty", "1.72 (×2): empty", "1.96 (×2): empty"]}, "nearest_atoms": ["Pt 0.85 -1.49 1.43", "Pt 0.84 2.47 -0.10", "Pt 0.90 -3.58 -0.01", "Pt -0.87 -0.45 -0.13", "Pt -2.55 2.47 -0.11", "Pt 2.66 -0.54 -0.07", "S -0.83 -2.54 -1.20", "S 2.65 -2.58 -1.23", "S 0.90 0.47 -1.30", "S -0.85 3.51 -1.31", "S -2.63 0.49 -1.34", "S -2.57 -1.48 1.18", "S 2.59 1.47 1.18", "S 0.86 4.48 1.18", "S -2.57 4.48 1.17", "S -4.31 1.48 1.17", "S 4.40 -1.55 1.20", "S -0.85 -4.58 1.25", "S 2.66 -4.60 1.22"]}, {"charge": -1, "method": "HSE06", "net_spin_μB": 1, "structure": "One Pt lies 0.23 Å outwards and 0.06 Å sideways from a site of S, with 3 Pt at 2.54 (×2) and 2.55 Å. A site of S is empty, and around it Pt–Pt is 3.42 (×2) and 3.48 Å, against 3.53 Å in the perfect sheet. The two sites are 3.52 Å apart, in one plane of atoms.", "largest_moments_μB": ["Pt 0.35", "Pt 0.34", "S 0.30", "S 0.30", "Pt -0.23", "S -0.18"], "Bader_charges_e": ["Pt -0.08"], "one_electron_levels_in_the_gap_eV": {"HSE06": ["0.12: up, filled, 62% on S, 38% on Pt", "0.17: up, filled, 71% on S, 29% on Pt", "0.56: up, filled, 64% on S, 36% on Pt", "1.23: up, filled, 55% on S, 45% on Pt", "2.45: up, empty, 55% on Pt, 45% on S", "0.04: down, filled, 72% on S, 28% on Pt", "0.13: down, filled, 63% on S, 37% on Pt", "0.20: down, filled, 69% on S, 31% on Pt", "0.98: down, filled, 57% on S, 43% on Pt", "2.38: down, empty, 51% on Pt, 49% on S", "2.60: down, empty, 51% on Pt, 49% on S"], "r²SCAN+rVV10 with spin–orbit coupling": ["0.09 (×2): filled", "0.18 (×2): filled", "0.32 (×2): filled", "0.54: filled", "0.76: filled", "1.26: filled", "1.70: empty", "1.75: empty", "1.92: empty"]}, "charge_correction_eV": 0.76, "nearest_atoms": ["Pt 0.87 -1.50 1.44", "Pt 0.87 2.47 -0.07", "Pt 0.90 -3.59 0.00", "Pt -2.61 2.48 -0.07", "Pt -0.88 -0.48 -0.11", "Pt 2.66 -0.53 -0.06", "S -0.84 -2.58 -1.21", "S 2.64 -2.58 -1.22", "S -0.87 3.49 -1.25", "S 0.88 0.47 -1.25", "S -2.64 0.50 -1.28", "S -2.60 -1.49 1.20", "S 0.88 4.50 1.16", "S -2.62 4.50 1.17", "S 2.63 1.49 1.17", "S -0.86 -4.57 1.26", "S -4.37 1.51 1.17", "S 2.66 -4.58 1.24", "S 4.41 -1.55 1.20"]}], "lowest_neutral_shapes_of_the_search": [{"method": "r²SCAN+rVV10, roughly, in the small cell", "above_the_lowest_eV": 0.0, "net_spin_μB": 0, "structure": "One Pt lies 0.21 Å outwards and 0.08 Å sideways from a site of S, with 3 Pt at 2.54 Å. A site of S is empty, and around it Pt–Pt is 3.38 (×2) and 3.40 Å, against 3.52 Å in the perfect sheet. The two sites are 3.52 Å apart, in one plane of atoms."}, {"method": "r²SCAN+rVV10, roughly, in the small cell", "above_the_lowest_eV": 2.04, "net_spin_μB": 0, "structure": "One Pt lies 1.34 Å along the normal and 0.73 Å sideways from a site of Pt, with 4 S at 2.24, 2.28, 2.31 and 2.55 Å and 3 Pt at 2.89 and 3.24 (×2) Å. One Pt lies 0.35 Å inwards and 0.80 Å sideways from a site of S, with 2 S at 2.28 and 2.49 Å and 3 Pt at 2.63, 2.73 and 2.89 Å. A site of S is empty, and around it Pt–Pt is 3.43 Å, against 3.52 Å in the perfect sheet. The sheet bends by 0.2 Å across the cell."}], "run_times": ["r²SCAN+rVV10 single point in our DFT code (36 atoms): 13 s on 4 vCPUs (AMD EPYC).", "r²SCAN+rVV10 rough relaxations of the search, up to eight in turn, in our DFT code, 16 runs (35 atoms): 31 to 626 s each on 4 vCPUs (AMD EPYC 9755).", "relaxations with a learned potential, and not DFT (35 atoms): 5 s on one shared H100.", "r²SCAN+rVV10 single point in our DFT code, 7 runs (74 to 75 atoms): 23 to 125 s each on 16 vCPUs (AMD EPYC, AMD EPYC 9755).", "r²SCAN+rVV10 relaxation in our DFT code, 8 runs (74 atoms): 72 to 159 s each on 16 vCPUs (AMD EPYC 9755).", "HSE06 single point in our DFT code (75 atoms): 12 s on one H200.", "HSE06 relaxation in our DFT code, 10 runs (74 atoms): 11 to 21 s each on one H100.", "HSE06 search for a lower electronic state in our DFT code, 6 runs (74 atoms): 19 to 34 s each on one H100.", "r²SCAN+rVV10 search for a lower electronic state in our DFT code, 6 runs (74 atoms): 272 to 1,120 s each on 16 vCPUs (AMD EPYC 9755).", "screened hybrid single point in our DFT code (75 atoms): 20 s on one H200.", "screened hybrid single point with a search for a lower electronic state in our DFT code, 5 runs (74 atoms): 29 to 75 s each on one H100.", "rev-vdW-DF2 single point in our DFT code (75 atoms): 12 s on 16 vCPUs (AMD EPYC).", "rev-vdW-DF2 relaxation with a search for a lower electronic state in our DFT code, 5 runs (74 atoms): 62 to 156 s each on 16 vCPUs (AMD EPYC 9755).", "r²SCAN+rVV10 spin–orbit single point in our DFT code (75 atoms): 12 s on one H200.", "r²SCAN+rVV10 spin–orbit single point with a search for a lower electronic state in our DFT code, 5 runs (74 atoms): 14 to 74 s each on one H100."]}